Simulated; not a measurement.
{"formula": "Zr3PTe3", "space_group": "P2_1/m", "property": "band gap", "method": {"name": "HSE06, without phonons or spin–orbit coupling, but for the values that name the coupling", "program": "dft", "known_error": "In our tests HSE06 closed several narrow gaps, of up to 0.3 eV, and an optical one of 0.75 eV. A zero can also be false where the real crystal has a lower symmetry."}, "notes": ["The calculation keeps the crystal's symmetry, so it could miss a gap that needs orbitals or charges to order, or atoms to pair."], "structure": {"cell": {"a": 8.064, "b": 3.915, "c": 11.157, "beta": 90.06}, "sites": [["Zr", "2e", 0.0958, 0.25, 0.1135], ["Zr", "2e", 0.1155, 0.25, 0.6505], ["Zr", "2e", 0.6776, 0.25, 0.1213], ["P", "2e", 0.1156, 0.25, 0.8802], ["Te", "2e", 0.1489, 0.25, 0.3776], ["Te", "2e", 0.6173, 0.25, 0.865], ["Te", "2e", 0.6245, 0.25, 0.3756]], "relaxed_in": "r²SCAN+rVV10", "starting_structure": "a calculated one from the Alexandria database"}, "values": {"band_gap_eV": 0.0, "band_gap_with_spin_orbit_eV": 0.0}, "ground_state": {"method": "r²SCAN+rVV10", "program": "dft", "energy_above_hull_meV_per_atom": 9, "band_gap_eV": 0.0, "band_gap_with_spin_orbit_eV": 0.0, "magnetic_order": "none"}, "notes_on_the_results": {"notes": ["When HSE06 is made self-consistent with spin–orbit coupling, there is still no gap."]}, "run_times": {"this_property": ["HSE06 single point with band energies (14 atoms, 48 k-points, bands at 9 k-points): 54 s on 16 vCPUs (AMD EPYC).", "r²SCAN+SOC single point with band energies (14 atoms, 72 k-points, with a search for the band edges over many further k-points): 85 s on 16 vCPUs (Intel Xeon).", "HSE06+SOC single point with band energies (14 atoms, 48 k-points, bands at 2 k-points): 8.3 min on 16 vCPUs (Intel Xeon).", "r²SCAN single point (14 atoms, 24 k-points): 10 s on 4 vCPUs (Intel Xeon).", "r²SCAN single point (14 atoms, 264 k-points): 25 s on 16 vCPUs (Intel Xeon).", "r²SCAN single point with band energies (14 atoms, 120 k-points, bands at 201 k-points): 18 s on 16 vCPUs (AMD EPYC).", "Together these used 3.0 vCPU-hours."]}}